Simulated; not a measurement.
{"series": "On bare monoclinic HfO₂(-111), one Hf atom takes one acnac after another", "what_changes": "their number", "about": "These values are gathered from the members' own records, and the series may have further members that aren't given here. A pair of members is compared in the methods that have both. The methods disagree on it if two put it in opposite orders, each by more than any stated margin, and it's otherwise too close to tell if one is within that margin. Signs are counted likewise. A percentage is null where the mean size is within the margin. Agreement between methods doesn't show that they're right.", "quantities": [{"quantity": "the energy to take up the last ligand from its acid, in eV", "methods_and_checks": ["A model of a step in thermal atomic layer etching. Materials and reagents are varied systematically, so this pair needn't be a known or workable etch. Each value is the energy of its equation's right side less the left, so a large positive one is a very unfavourable step. What isn't in square brackets is a gas. Each gas is the one written molecule, though some would condense or form dimers, as those of Al and Ga do strongly. Plane-wave PAW DFT, with no zero-point terms. Learned potentials proposed the structures, r²SCAN+rVV10 converged them, and any other method is a single point on those. RPBE has no dispersion term, so can put a state that dispersion binds, as it does a large adsorbed molecule, far too high. This sort missed our check against whether acetylacetone etches oxide powders continuously, a little or not at all, which tests only an order. Over 9 cases, the energy of an atom's whole removal from one flat face in r²SCAN+rVV10 put 7 of 20 like pairs (35%) in the measured order, where the mark was 75% and chance gives 50%. So these energies alone don't tell which oxides an acid etches. No other acid was tested. Split afterwards, 4 of 6 pairs of one valence were right, but only 3 of the other 14. The likely reason is that these energies lack the entropy of the gas that is used up, and so favour a metal that takes more ligands. With two or more ligands on the atom, one search alone can miss a far lower form. "], "members": [{"member": "1", "note": "[surface] + Hacnac → [Hf with 1 acnac, 1 H]. acnac is 4-iminopent-2-en-2-olate.", "r²SCAN+rVV10": -2.6, "HSE06-D3(BJ)": -2.61, "rev-vdW-DF2": -2.13, "RPBE": -0.53, "ωB97M-V": -2.74}, {"member": "2", "note": "[Hf with 1 acnac, 1 H] + Hacnac → [Hf with 2 acnac, 2 H]. With 2 acnac, 1 of the surface's own O has changed site. That state's energy includes this, on which the methods can differ much. acnac is 4-iminopent-2-en-2-olate. Its own record lists a doubt.", "r²SCAN+rVV10": -1.92, "HSE06-D3(BJ)": -1.97, "rev-vdW-DF2": -1.56, "ωB97M-V": -2.08}, {"member": "3", "note": "[Hf with 2 acnac, 2 H] + Hacnac → [Hf with 3 acnac, 3 H]. With 2 acnac, 1 of the surface's own O has changed site. That state's energy includes this, on which the methods can differ much. With 3 acnac, 1 proton lies under the surface, and no way there was calculated. So that state's energy isn't that of binding on top. acnac is 4-iminopent-2-en-2-olate. By a learned potential, the surface with 3 acnac on its Hf atom and 3 H on its O atoms is metastable by about 1.0 eV. Its own record lists a doubt.", "r²SCAN+rVV10": -0.42, "HSE06-D3(BJ)": -0.31, "rev-vdW-DF2": -0.28, "RPBE": 1.0, "ωB97M-V": -0.46}]}]}